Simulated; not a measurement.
{"formula": "Nb6PtAu", "space_group": "Pm-3", "property": "Bader charges", "method": {"name": "r²SCAN, with Bader's analysis of the density", "program": "our DFT code", "known_error": "In our tests on over 100 crystals, our DFT code's and VASP's mean charges of an element differed by 0.01 e in the median, and by about 0.3 e at most, in perchlorates, where our DFT code's match a calculation with all the electrons."}, "notes": ["A Bader charge is not an oxidation state: in a salt it's usually smaller, and in an alloy it also counts how the atoms share the space.", "Our own script averages the atoms' charges, and gives any maximum of the density on a bond between two like atoms of a non-metal or metalloid to those atoms.", "Electrons between the atoms, as in an electride, count as an atom's unless the density has a maximum there.", "The values leave out spin–orbit coupling."], "structure": {"cell": {"a": 5.194}, "sites": [["Nb", "6f", 0.2457, 0, 0.5], ["Pt", "1a", 0, 0, 0], ["Au", "1b", 0.5, 0.5, 0.5]], "relaxed_in": "r²SCAN", "starting_structure": "a calculated one from the Materials Project"}, "values": {"mean_charges_e": {"Nb": 0.65, "Pt": -2.06, "Au": -1.83}, "mean_basin_volumes_Å3": {"Nb": 15.7, "Pt": 23.2, "Au": 22.8}}, "ground_state": {"method": "r²SCAN", "program": "our DFT code", "energy_above_hull_meV_per_atom": 12, "magnetic_order": "none"}, "run_times": {"this_property": ["Our DFT code, r²SCAN single point with Bader charges (8 atoms, 686 k-points): 17 s on 4 vCPUs (AMD EPYC)."]}}